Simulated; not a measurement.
{"formula": "RbMgF3", "space_group": "P6_3/mmc", "property": "Bader charges", "method": {"name": "r²SCAN, with Bader's analysis of the density", "program": "our DFT code", "known_error": "In our tests on over 100 crystals, our DFT code's and VASP's mean charges of an element differed by 0.01 e in the median, and by about 0.3 e at most, in perchlorates, where our DFT code's match a calculation with all the electrons."}, "notes": ["A Bader charge is not an oxidation state: in a salt it's usually smaller, and in an alloy it also counts how the atoms share the space.", "Our own script averages the atoms' charges, and gives any maximum of the density on a bond between two like atoms of a non-metal or metalloid to those atoms.", "The remaining notes are on the crystal's structure and ground state.", "The gap of a halide in r²SCAN is typically 25 to 35% too narrow, by our tests."], "values": {"mean_charges_e": {"Rb": 0.9, "Mg": 1.79, "F": -0.9}, "mean_basin_volumes_Å3": {"Rb": 22.1, "Mg": 4.5, "F": 14.3}}, "structure": {"cell": {"a": 5.827, "c": 14.191}, "sites": [["Rb", "2b", 0, 0, 0.25], ["Rb", "4f", "1/3", "2/3", 0.0977], ["Mg", "2a", 0, 0, 0], ["Mg", "4f", "1/3", "2/3", 0.6528], ["F", "6h", 0.5202, 0.0404, 0.25], ["F", "12k", 0.1659, 0.3318, 0.5797]], "relaxed_in": "r²SCAN", "starting_structure": "a calculated one from the Materials Project"}, "ground_state": {"method": "r²SCAN", "program": "our DFT code", "energy_above_hull_meV_per_atom": 0, "magnetic_order": "none"}, "run_times": {"this_property": ["Our DFT code, r²SCAN single point with Bader charges (30 atoms, 147 k-points): 11 s on 16 vCPUs (AMD EPYC)."]}}